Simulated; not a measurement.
{"material": "amorphous Zr₆₅Ga₂₄Ti₁₁ oxide", "family": "optical oxide films and glasses", "design": {"base": "Zr", "second": "Ga", "second_percent": 24, "third": "Ti", "third_percent": 11, "fourth": null, "fourth_percent": 0}, "nominal_atomic_percent": {"Ga": 8.33, "O": 65.28, "Ti": 3.82, "Zr": 22.57}, "method": "The learned potential PET-MAD-S 1.6 cooled 6 melts of about 100 atoms (starting temperature 3500 to 4000 K) at 78 to 270 K/ps, with its pressure corrected to DFT's, to 45% of their starting temperature, and then to 300 K in a few ps. r²SCAN+rVV10 then relaxed each glass's atoms and volume at 0 K. Springs kept the hot anions from pairing. So fast a quench leaves more disorder than a real glass has, and the composition may really crystallise or unmix. VASP then calculated the cells in r²SCAN+rVV10 at one k-point, without spin. A cell counts as relaxed if no force is over 0.15 eV/Å. A learned potential proposes how the ions follow a strain or a field, and directions in which it slides are pinned. That can leave one cell's modulus a fifth too high. The moduli are Voigt's averages, an upper bound. Neighbours are counted within 1.32 times the cation's usual distance to its three nearest anions, and their means are over the cations. The mean bond length averages each kind of bond's median. The formation energy is from the elements' crystals and molecules, whose runs had their own cutoff and k-meshes, with no correction. The electrons' responses are plain r²SCAN's. The spectrum is of independent electrons on a finer mesh, with the empty bands raised by HSE06's shift. Tauc's line is fitted where α is 30,000 to 200,000 per cm, and no gap is given where it ends well below the cells' lowest transitions. The index is at 633 nm, from ε∞ in a finite field, with that spectrum's dispersion.", "check_against_measurements": {"summary": "Against measurements on dense films and bulk glasses of oxides and oxynitrides, this method's mean error, and its root-mean-square error in a change, were: density 1% low and 5% (45 cases); Young's modulus 18% low and 21% (29 cases); index 1% high and 3% (34 cases); dielectric constant κ 3% low and 37% (76 cases); Tauc gap 13% low and 23% (31 cases, and 1 with no value). Over amorphous materials of all sorts, they were 1% high and 2% for 50 bond lengths, and 1% high and 13% for 53 coordination numbers. No formation energy or thermal conductivity was compared.", "properties": {"density": {"bar": "met", "least_change_taken_as_resolved": "12%"}, "Young's modulus": {"bar": "missed, with an error in a change of 21% (23% among films), against a bar of 11% and 64% for predicting no change", "least_change_taken_as_resolved": "26%"}, "refractive index": {"bar": "missed, with an error in a change of 4.1% among films, against a bar of 3.5% and 19% for predicting no change", "least_change_taken_as_resolved": "7%"}, "dielectric constant κ": {"bar": "missed, with an error in a change of 37% (45% among films), against a bar of 15% and 90% for predicting no change", "least_change_taken_as_resolved": "57%"}, "Tauc gap": {"bar": "missed, with an error in a change of 23%, against a bar of 9% and 39% for predicting no change", "least_change_taken_as_resolved": "26%"}, "mean bond length": {"bar": "missed, with an error in a change of 2.7% among films, against a bar of 2% and 22% for predicting no change", "least_change_taken_as_resolved": "4%"}, "mean coordination number": {"bar": "missed, with an error in a change of 13% (15% among films), against a bar of 10% and 69% for predicting no change", "least_change_taken_as_resolved": "17%"}}}, "known_limit": "In the comparison with measurements, five of nine films with much La or Zr had a calculated κ of 1.6 to 1.8 times the measured one, though two of LaLuO₃ had a third too little. So a rise in κ that comes from adding either may not be real.", "density_g_per_cm3": {"mean": 5.261, "standard_error": 0.034, "cells": 6}, "youngs_modulus_gpa": {"mean": 130.483, "standard_error": 4.868, "cells": 6}, "refractive_index": {"mean": 2.15, "standard_error": 0.01, "cells": 4}, "static_dielectric_constant": {"mean": 21.016, "standard_error": 0.908, "cells": 4}, "tauc_gap_ev": {"mean": 4.549, "standard_error": 0.066, "cells": 4}, "mean_coordination": {"mean": 5.995, "standard_error": 0.038, "cells": 6}, "mean_bond_length_angstrom": {"mean": 2.07, "standard_error": 0.003, "cells": 6}, "formation_energy_ev_per_atom": {"mean": -3.261, "standard_error": 0.012, "cells": 6}, "reuss_lower_bound_on_youngs_modulus_gpa": 118.719, "neighbours": {"Ga": {"O": {"number": 4.78, "median_distance_angstrom": 1.905}}, "O": {"Ga": {"number": 0.611, "median_distance_angstrom": 1.905}, "Ti": {"number": 0.32, "median_distance_angstrom": 1.929}, "Zr": {"number": 2.258, "median_distance_angstrom": 2.135}}, "Ti": {"O": {"number": 5.435, "median_distance_angstrom": 1.929}}, "Zr": {"O": {"number": 6.541, "median_distance_angstrom": 2.135}}}, "spectrum": {"note": "Near and below the gap it includes the defect states that so fast a quench leaves.", "photon_energy_ev": [3.5, 4.0, 4.5, 5.0, 5.5, 6.0, 6.5, 7.0, 7.5], "epsilon_2": [0.0, 0.0, 0.011, 0.239, 1.003, 1.877, 3.173, 4.515, 5.447]}, "notes_on_the_results": {"remarks": ["1 of the 6 melts showed Bragg peaks at first, and ended amorphous only when cooled again, faster.", "HSE06's highest filled and lowest empty levels at Γ, which may be a defect's, lie 4.63, 4.58, 4.43, 4.53 eV apart in the cells. It puts the six levels on each side of the gap 1.25 eV further apart, on average, than r²SCAN does.", "Tauc's line is fitted to the cells' mean r²SCAN spectrum of independent electrons, raised by that much, where α is 30,000 to 200,000 cm⁻¹. α first reaches 10,000 cm⁻¹ at 4.80 eV and 100,000 cm⁻¹ at 5.50 eV.", "The cells' own indices are 2.143, 2.153, 2.129, 2.176, and those cells' mean density is 5.249 g/cm³."]}, "run_times": ["melt and quench on the learned potential PET-MAD-S 1.6 (with VASP's single points, to correct its pressure), 6 runs (98 to 103 atoms): 3,472 to 12,508 s each on 4 vCPUs (AMD EPYC, Intel Xeon).", "r²SCAN+rVV10 relaxation in VASP, 6 runs (98 to 103 atoms): 941 to 1,534 s each on 16 vCPUs (AMD EPYC, Intel Xeon).", "r²SCAN response to a field in VASP, 4 runs (98 to 101 atoms): 1,983 to 2,187 s each on 16 vCPUs (AMD EPYC).", "r²SCAN+rVV10 force constants in VASP, 4 runs (98 to 101 atoms): 1,015 to 1,470 s each on 16 vCPUs (AMD EPYC).", "r²SCAN+rVV10 elastic constants in VASP, 6 runs (98 to 103 atoms): 1,920 to 5,744 s each on 16 vCPUs (AMD EPYC).", "HSE06 levels in VASP, 4 runs (98 to 101 atoms): 255 to 826 s each on 16 vCPUs (AMD EPYC).", "r²SCAN optical spectrum in VASP, 4 runs (98 to 101 atoms): 966 to 1,936 s each on 16 vCPUs (AMD EPYC, Intel Xeon)."]}